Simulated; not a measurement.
{"formula": "HfZrC2", "space_group": "R-3m", "property": "optical response and colour of a metal", "method": {"name": "r²SCAN", "program": "dft", "known_error": "In our tests on 21 metals, its reflectance near 633 nm missed the measured one by 4 percentage points in the median, but by 19 to 28 in copper, TiN and AuAl₂, and in an earlier test by 38 in VN."}, "notes": ["The spectrum is that of independent particles, without local fields or spin–orbit coupling. The free electrons' damping isn't calculated, but taken as 0.1 eV. The transitions between bands are smeared by 0.1 eV, and their lifetimes, which would smooth peaks and dips, are left out.", "A reflectance is a flat surface's at normal incidence, and the colour is that of its mirror reflection in daylight. They and ε are means over polarisations. The film is free-standing and has that mean ε, and the sunlight is AM1.5G. The sphere is far smaller than the wavelength, and a value for a range is a mean over photon energy.", "The lowest plasmon is taken as the first energy at which ε₁ rises through zero with an ε₂ under 2, or under 5 if that zero is sharp. The strongest peak of energy loss can lie far higher. Over 8 eV ε₁ often grazes zero, so the plasmon can be many eV wide, and another zero could have counted. Its energy hasn't been tested against measurement."], "values": {"unscreened_plasma_energy_of_free_electrons_eV": 3.46, "polarisation_of_plasmon_and_onset": "none, as they are those of the mean ε", "lowest_plasmon_eV": 16.47, "interband_onset_eV": null, "reflectance_percent": {"450 nm": 39, "550 nm": 43, "633 nm": 46, "650 nm": 46}, "permittivity_at_633_nm": {"ε1": 3.4, "ε2": 15}, "interband_ε2": {"0.5 eV": 29, "0.75 eV": 31, "1 eV": 25, "1.25 eV": 20, "1.5 eV": 17, "2 eV": 15, "3 eV": 10, "5 eV": 10}, "colour_CIELAB": {"L*": 72, "a*": 1, "b*": 5, "C*": 5}, "sunlight_absorbed_by_an_opaque_piece_percent": 52, "daylight_through_a_10_nm_film_percent": 33, "width_of_hyperbolic_range_eV": 0.0, "absorption_of_a_small_sphere_in_water_um2_per_um3": {"400 to 700 nm": 16, "700 to 1350 nm": 6.7}, "mean_interband_ε2_from_800_to_2500_nm": 25}, "structure": {"cell": {"a": 3.306, "c": 16.198}, "sites": [["Hf", "3a", 0, 0, 0], ["Zr", "3b", 0, 0, 0.5], ["C", "6c", 0, 0, 0.2513]], "relaxed_in": "r²SCAN", "starting_structure": "a calculated one from the Alexandria database"}, "ground_state": {"method": "r²SCAN", "program": "dft", "energy_above_hull_meV_per_atom": 2, "magnetic_order": "none"}, "notes_on_the_results": {"notes": ["The mean ε₁ first rises through zero at 0.67 eV, but with an ε₂ of 36 that is too damped to count as a plasmon. The lowest zero that is sharp, or has little loss, is the plasmon at 16.47 eV.", "Up to 8 eV, the mean ε₂ of the transitions between bands has a local peak of 32 at 0.7 eV. It is already over 1 at 0.3 eV, the lowest energy that is looked at, so no onset is given. A clear window, in which it stays under 1 just above the plasmon, is looked for only where the plasmon lies under 5 eV.", "The absorption of a small sphere of it in water has no strong, clear peak between 0.5 and 5 eV, but rises to 37 μm² per μm³ by 5 eV. The sphere's plasmon needs ε₁ near −3.5 and a small ε₂."]}, "run_times": {"this_property": ["r²SCAN single point with independent-particle optics (4 atoms, 1,323 k-points, 27 empty bands): 4.7 min on 4 vCPUs (AMD EPYC)."]}}